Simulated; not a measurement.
{"film": "amorphous InGaZnO₄ of low density (5.24 g/cm³)", "defect": "one added H", "method": "Plane-wave PAW DFT in VASP 6.6.1, with the potentials In_d, Ga_d_GW, Zn, O and H, at 450 eV, in a periodic amorphous cell of about 72 metal atoms, made self-consistent at the one k-point (¼, ¼, ¼). Each run begins with a rough one in PBEsol, which in a charged cell gives a BRMIX warning, as it starts from neutral atoms. Every run is a single point at a structure that r²SCAN relaxed in our DFT code, in a cell that a learned potential had quenched. A defect's structure is a minimum from a search about one site. It needn't be the lowest there, nor its charge the stable one. The cell has one defect for about 100 O, and a uniform background cancels any charge. Its O are matched to the perfect film's by the least movement, which also names any vacant site, and a distance from the defect is from the nearest of that site and its H. r²SCAN and LAK are meta-GGAs, and HSE06 is a screened hybrid. A quadrupole coupling, as NMR sees it, is C_Q = eQV_zz/h, where V_zz is the largest principal value in size of the electric field gradient at the nucleus, with the atoms at rest and no spin. η is that tensor's asymmetry, from 0 to 1, and near 1 the sign of C_Q means little. Q is 2.85783 for ²H, −25.58 for ¹⁷O, 772 for ¹¹⁵In, 107 for ⁷¹Ga and 122 for ⁶⁷Zn, in mb (Pyykkö, Mol. Phys. 116, 1328, 2018), the last good to 8%. The cores are frozen, so their polarisation is left out. The atoms described are any H, any hydroxyl's O, the nearest metal to any H on metal and, where electrons are trapped, the nearby metal or pair of metals whose spheres gain most s electrons in r²SCAN. Beside an H, those must also match the metals that hold the electrons in our DFT code. If that leaves no O or no metal, the most changed one is added, which is that within 4 Å whose 1s level the defect moves most, up or down. In, Ga and Zn count as bonded to O within 2.65, 2.35 and 2.5 Å, and to H within 2.45, 2.2 and 2.25, and H to O within 1.3.", "film's_making": "The film is modelled by 8 cubic, periodic and stoichiometric cells of 168 atoms, with no surface and no hydrogen of their own. A learned potential cooled each from a melt, at 10 K/ps from 1,900 to 700 K, in a swollen box that it then released, which left it less dense, with wider voids. r²SCAN relaxed the cells to zero pressure, though a cube keeps a shear stress of about 1 GPa, and aged them: it put a vacancy (neutral, and +2) or a proton at each O, or a hydride beside each metal atom, relaxed, undid that and relaxed again, and kept any form that was over 0.04 eV lower with no O–O or metal–metal bond. A wider search can still find lower ones. A sputtered or ALD film isn't made so, and its structure may differ.", "known_errors": "Against PySCF's r²SCAN with all electrons in 11 small molecules, the gradients at In, Ga and Zn were on average 10 to 12% too small with the usual potentials, and 2 to 4% with semicore ones, which free the next s and p shells. With either they were about 4% too small at O, and 3% too large at H. In four cells of amorphous InGaZnO₄, semicore potentials raised In's by 10%, Ga's by 9% and Zn's by 4%. No value here is corrected for that. In five defects' cells with the usual potentials, a cutoff of 600 eV or four k-points moved an element's in r²SCAN by under 1% on average. No larger cell was tried, and no second code has repeated a film.", "lab_check": "Against seven measured couplings of Zn, Ga and O in crystalline oxides and hydroxides, r²SCAN's median miss was 20%, which misses our bar of 15%, LAK's 20% and HSE06's 18%. r²SCAN's were 20 to 26% too small at three Ga, 43% at the one Zn, and up to 17% too large at three O. With semicore potentials, which we tried afterwards, its median miss was 18%. We found none at In or H, or in a film.", "series": "Quadrupole couplings: added H atoms in amorphous InGaZnO₄ of low density (5.24 g/cm³)", "cell": {"name": "cell 8, site 78", "atoms_with_no_defect": "In24 Ga24 Zn24 O96", "side_Å": 13.34, "film's_density_g/cm³": 5.24}, "charge": "−1", "hydrogen_is": "H on metal", "atoms_within_4_Å_of_the_defect_or_described_below,_by_their_numbers_in_this_cell,_xyz_in_Å": "H 168: 0.00 0.00 0.00; In 6: 0.68 -1.73 0.08; In 15: -1.44 -0.13 1.51; O 112: -0.77 1.90 1.48; O 84: -1.57 1.59 -1.32; O 122: -1.34 -2.10 0.84; O 91: 1.07 -1.05 2.24; O 166: 2.50 -1.19 -0.83; O 134: -0.20 -2.31 -1.92; Ga 30: -1.08 2.87 -0.08; Ga 43: 2.60 0.46 -1.60; O 78: 1.26 0.64 -2.83; Zn 66: -0.43 1.59 -2.93; O 133: 2.58 2.08 -0.69; Zn 50: -2.08 -2.63 -0.82; Zn 64: 0.42 -1.09 -3.33; O 155: 1.97 1.85 2.33; O 129: -3.40 0.59 1.11; O 116: -3.20 -1.13 -1.58; Ga 38: 2.11 0.16 3.09; Ga 35: 0.36 2.79 2.62; O 114: 1.35 -3.50 1.10", "about_this_form": ["This form came from a search for H on metal, which usually isn't the lowest at this charge: in r²SCAN a hydroxyl beside a metal–metal bond is often lower."], "nuclei": [{"nucleus": "²H of atom 168", "is": "an H on metal", "neighbours_(and_how_many_O_each_metal_has)": "In at 1.86 Å (5 O), In at 2.09 Å (4 O); nearest O at 2.53 and 2.59 Å", "C_Q_MHz": {"r²SCAN": 0.032, "LAK": 0.034, "HSE06": 0.033}, "η": {"r²SCAN": 0.87, "LAK": 0.88, "HSE06": 0.88}}, {"nucleus": "¹⁷O of atom 122", "is": "the most changed O within 4 Å", "neighbours_(and_how_many_O_each_metal_has)": "Zn at 1.90 Å (4 O), In at 2.08 Å (4 O), In at 2.18 Å (5 O)", "from_the_defect_Å": 2.62, "in_the_perfect_film": "Zn at 1.90 Å (4 O), In at 2.04 Å (5 O), In at 2.08 Å (6 O)", "moved_from_there_Å": 0.37, "in_the_perfect_film_in_r²SCAN": {"C_Q_MHz": 4.77, "η": 0.52}, "C_Q_MHz": {"r²SCAN": -4.18, "LAK": -3.87, "HSE06": -4.34}, "η": {"r²SCAN": 0.94, "LAK": 0.92, "HSE06": 0.92}}, {"nucleus": "¹¹⁵In of atom 6", "is": "the nearest metal to an H on metal", "neighbours": "O at 2.10, 2.15, 2.18, 2.26 and 2.30 Å; H at 1.86 Å; nearest metal Ga at 3.00 Å", "from_the_defect_Å": 1.86, "in_the_perfect_film": "O at 2.05, 2.08, 2.10, 2.29, 2.44 and 2.50 Å; nearest metal Ga at 3.04 Å", "moved_from_there_Å": 0.38, "in_the_perfect_film_in_r²SCAN": {"C_Q_MHz": 319, "η": 0.64}, "C_Q_MHz": {"r²SCAN": 234, "LAK": 232, "HSE06": 245}, "η": {"r²SCAN": 0.12, "LAK": 0.15, "HSE06": 0.13}}], "other_atoms_within_4_Å": {"columns": "the atom (and its neighbours), its distance from the defect in Å, C_Q in MHz in the perfect film in r²SCAN, the same here in r²SCAN, LAK and HSE06, and η here in r²SCAN", "rows": ["In 15 (4 O and 1 H, was 5 O) 2.09 -161 -227 -223 -242 0.68", "O 112 (InGa2) 2.53 5.82 5.85 5.41 6.08 0.24", "O 84 (InGaZn) 2.59 4.57 5.30 4.95 5.50 0.25", "O 91 (InGa2, was In2Ga2) 2.70 3.68 3.73 3.42 3.94 0.95", "O 166 (InGaZn) 2.89 4.69 4.25 3.93 4.39 0.63", "O 134 (InGaZn2) 3.01 -1.75 2.06 1.89 2.15 0.70", "Ga 30 (4 O) 3.06 -6.8 8.9 9.1 9.5 0.65", "Ga 43 (4 O) 3.09 12.7 15.4 15.3 16.1 0.43", "O 78 (GaZn2) 3.16 4.75 4.63 4.29 4.79 0.60", "Zn 66 (4 O) 3.36 24.9 25.5 26.0 25.9 0.74", "O 133 (Ga2Zn) 3.38 5.80 5.94 5.49 6.13 0.42", "Zn 50 (4 O) 3.45 -22.8 -25.1 -25.3 -26.3 0.56", "Zn 64 (4 O) 3.52 23.3 21.0 21.5 21.4 0.42", "O 155 (Ga3) 3.57 5.75 6.22 5.80 6.44 0.08", "O 129 (In3) 3.62 5.19 5.17 4.73 5.46 0.58", "O 116 (InGaZn, was In2GaZn) 3.74 -2.02 -2.74 -2.58 -2.85 0.68", "Ga 38 (4 O) 3.75 -7.5 -8.9 -8.9 -9.3 0.53", "Ga 35 (4 O) 3.84 16.5 15.4 15.4 15.9 0.42", "O 114 (In2Ga) 3.91 5.37 5.83 5.32 6.10 0.36"]}, "run_times": ["r²SCAN ground state, with core levels and field gradients, in VASP, 2 runs (168 to 169 atoms): 573 to 1,337 s each on 16 vCPUs (AMD EPYC).", "LAK ground state, with core levels and field gradients, in VASP (169 atoms): 1,024 s on 16 vCPUs (Intel Xeon).", "HSE06 ground state, with core levels and field gradients, in VASP (169 atoms): 3,797 s on 16 vCPUs (AMD EPYC)."]}